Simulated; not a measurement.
{"formula": "YbFe2O4", "space_group": "R-3m", "property": "a calculation that gave no result", "of": "relaxed structure and ground state", "method": {"name": "r²SCANh", "program": "dft", "in_general": "The crystal is relaxed with density functional theory in a plane-wave PAW code, using r²SCANh, a hybrid of r²SCAN with a tenth of exact exchange, with spin. DFT starts from a learned potential's guess (PET-MAD or PET-OMat) where that lies near the starting structure, and from the starting structure too where the guess goes far. A few collinear magnetic orders are tried wherever a moment survives, and the relaxation keeps the starting symmetry unless such an order lowers it. All this is at 0 K, for perfectly ordered crystals, without zero-point energy, spin–orbit coupling, a Hubbard U or long-range dispersion forces. Here r²SCAN relaxes each crystal first and searches its magnetic orders. r²SCANh then relaxes it again on a coarser k-mesh, and its energy is corrected to the usual mesh by the change that r²SCAN shows between the two. That leaves an error of about 2 meV per atom in an insulator, and up to 20 in a metal. Where both functionals give a crystal no moments and a gap of over 0.15 eV, and r²SCAN shows that the coarser mesh displaces its structure, that is corrected in the same way."}, "notes": ["Its times may leave out other runs that it had begun."], "structure": {"relaxed_in": null, "starting_structure": "a measured one from the Crystallography Open Database", "before_relaxation": {"space_group": "R-3m", "cell": {"a": 3.455, "c": 25.054}, "sites": [["Yb", "3a", 0, 0, 0], ["Fe", "6c", 0, 0, 0.215], ["O", "6c", 0, 0, 0.1292], ["O", "6c", 0, 0, 0.2925]]}}, "notes_on_the_results": {"notes": ["The electrons did not reach self-consistency."]}, "run_times": {"this_calculation": ["r²SCAN single point, 15 runs: from 5 s (7 atoms, 338 k-points, light settings) to 7.0 min (14 atoms, 169 k-points, spin-polarised, light settings) on 4 vCPUs, summing to 23 min.", "r²SCAN single point, 7 runs (14 atoms, 196 k-points, spin-polarised, light settings): 38 s to 9.9 min each on 16 vCPUs, summing to 18 min.", "r²SCAN single point, 3 runs (14 atoms, 588 k-points, spin-polarised): 4.4 to 20 min each on 32 vCPUs, summing to 36 min.", "r²SCAN relaxation, 4 runs (spin-polarised): from 42 s (7 atoms, 578 k-points, 7 steps) to 22 min (14 atoms, 240 k-points, 8 steps) on 16 vCPUs (AMD EPYC), summing to 59 min.", "r²SCAN relaxation (14 atoms, 588 k-points, spin-polarised, 9 steps): 15 min on 32 vCPUs (AMD EPYC).", "r²SCAN relaxation, with its SCF unconverged, 4 runs (14 atoms, spin-polarised): from 92 s (240 k-points) to 2.5 min (588 k-points) on 16 vCPUs (AMD EPYC), summing to 7.4 min.", "r²SCAN+U single point, 14 runs: from 10 s (7 atoms, 338 k-points, light settings) to 10 min (14 atoms, 36 k-points, spin-polarised, light settings) on 4 vCPUs, summing to 40 min.", "r²SCAN+U single point, 7 runs (14 atoms, spin-polarised, light settings): from 55 s to 8.7 min (both of those: 196 k-points) on 16 vCPUs, summing to 28 min.", "r²SCAN+U single point (14 atoms, 588 k-points, spin-polarised): 12 min on 32 vCPUs (Intel Xeon).", "r²SCAN+U search for the lowest filling of the orbitals, 2 runs (spin-polarised, light settings): 60 s (7 atoms, 49 k-points) and 3.3 min (14 atoms, 18 k-points) on 4 vCPUs.", "r²SCAN+U single point, with its SCF unconverged (14 atoms, 588 k-points, spin-polarised): 7.1 min on 16 vCPUs (AMD EPYC).", "r²SCANh single point, with its SCF unconverged, 4 runs (14 atoms, 100 k-points, spin-polarised): 80 s to 2.5 min each on 16 vCPUs (AMD EPYC), summing to 8.3 min.", "PBEsol+U single point, 4 runs (spin-polarised): from 28 s (7 atoms, 49 k-points) to 2.9 min (14 atoms, 25 k-points) on 4 vCPUs (Intel Xeon), summing to 6.1 min.", "PBEsol+U search for the lowest filling of the orbitals, 2 runs (spin-polarised, light settings): 3.3 min (7 atoms, 49 k-points) and 4.5 min (14 atoms, 25 k-points) on 4 vCPUs (Intel Xeon).", "r²SCANh single point, 2 runs (7 atoms, 200 k-points, spin-polarised): 3.5 to 4.5 min each on 16 vCPUs (AMD EPYC).", "Together these used 75 vCPU-hours."]}}